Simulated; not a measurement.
{"formula": "C16H10S2", "space_group": "P-1", "property": "band gap", "method": {"name": "HSE06, without phonons or spin–orbit coupling, but for the values that name the coupling", "program": "dft", "known_error": ""}, "notes": ["Coordinates of k are in the reciprocal axes of the conventional cell."], "structure": {"cell": {"a": 5.83, "b": 8.574, "c": 13.056, "alpha": 95.41, "beta": 99.01, "gamma": 104.2}, "sites": [["C", "2i", 0.0083, 0.4962, 0.316], ["C", "2i", 0.0593, 0.31, 0.4406], ["C", "2i", 0.1564, 0.4399, 0.389], ["C", "2i", 0.1538, 0.9471, 0.3093], ["C", "2i", 0.1902, 0.761, 0.582], ["C", "2i", 0.2023, 0.7381, 0.0731], ["C", "2i", 0.2122, 0.2509, 0.5138], ["C", "2i", 0.2393, 0.5754, 0.7055], ["C", "2i", 0.2454, 0.9135, 0.2363], ["C", "2i", 0.2949, 0.6833, 0.9896], ["C", "2i", 0.3383, 0.7036, 0.654], ["C", "2i", 0.3454, 0.2003, 0.5747], ["C", "2i", 0.3229, 0.1213, 0.9415], ["C", "2i", 0.345, 0.8638, 0.1505], ["C", "2i", 0.4161, 0.0656, 0.8584], ["C", "2i", 0.4665, 0.2482, 0.0175], ["H", "2i", 0.017, 0.684, 0.079], ["H", "2i", 0.0853, 0.5964, 0.2763], ["H", "2i", 0.0732, 0.9764, 0.3738], ["H", "2i", 0.1374, 0.0661, 0.9467], ["H", "2i", 0.1818, 0.587, 0.9301], ["H", "2i", 0.2676, 0.86, 0.5414], ["H", "2i", 0.3485, 0.4963, 0.406], ["H", "2i", 0.3036, 0.9675, 0.7997], ["H", "2i", 0.4676, 0.1586, 0.6282], ["H", "2i", 0.5304, 0.7597, 0.6709], ["S", "2i", 0.3288, 0.3123, 0.12], ["S", "2i", 0.4223, 0.4906, 0.7945]], "relaxed_in": "r²SCAN+rVV10", "starting_structure": "a measured one from the Crystallography Open Database"}, "values": {"band_gap_eV": 3.69, "gap_type": "indirect, but nearly direct", "valence_top_at": "zone-boundary point k = (0.5, 0, −0.5)", "conduction_bottom_at": "zone-boundary point k = (0.5, 0, 0)", "least_direct_gap_eV": 3.71, "least_direct_gap_at": "zone-boundary point k = (0.5, 0, 0)", "band_gap_with_spin_orbit_eV": 3.69}, "ground_state": {"method": "r²SCAN+rVV10", "program": "dft", "energy_above_hull_meV_per_atom": 314, "band_gap_eV": 2.96, "magnetic_order": "none"}, "notes_on_the_results": {"notes": ["At their nearest, the two edges' k-points lie 0.25 Å⁻¹ apart.", "Spin–orbit coupling doesn't change the gap in r²SCAN on this structure, and so is taken not to change HSE06's.", "The remaining notes are on the crystal's structure and ground state.", "Its volume ends 7% smaller than in the measured structure from which it began. The calculation leaves out thermal and zero-point expansion."]}, "run_times": {"this_property": ["HSE06 single point with band energies (56 atoms, 16 k-points, bands at 5 k-points): 45 s on 32 vCPUs (Intel Xeon).", "r²SCAN single point, 2 runs (56 atoms): 7 s (16 k-points) and 44 s (80 k-points) on 16 vCPUs (Intel Xeon).", "r²SCAN single point with band energies, 2 runs (56 atoms, 16 k-points): 9 s (bands at 23 k-points) and 30 s (bands at 54 k-points) on 16 vCPUs.", "r²SCAN+SOC single point with band energies (56 atoms, 16 k-points, with a search for the band edges over many further k-points): 44 s on 16 vCPUs (Intel Xeon).", "Together these used 60 vCPU-minutes.", "Of these, the runs added for a study of the band edges with spin–orbit coupling (methods run: r²SCAN, r²SCAN+SOC) used 36 vCPU-minutes.", "A calculation may also rest on runs that weren't added for it."]}}